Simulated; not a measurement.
{"formula": "TbAs", "space_group": "Fm-3m", "property": "Seebeck coefficient against doping and temperature", "of": {"carriers": "electrons"}, "method": {"name": "Boltzmann equation at a constant relaxation time, on r²SCAN's bands with spin–orbit coupling", "program": "VASP 6.6.1 and BoltzTraP2 26.3.1", "known_error": "In our tests on six undoped semimetals at 300 K, it had the wrong sign in four, and missed the measured coefficients by 9 to 177 μV/K. In later tests with our DFT code on ScAs and WSi₂, whose bands overlap by over 1 eV, it had the right signs, and missed their small coefficients by up to 7 μV/K. Our only test on a doped crystal whose bands overlap by over 0.1 eV in r²SCAN was Cu₃SbSe₄, which is really a semiconductor, and there it missed measured coefficients by up to 340 μV/K."}, "notes": ["The bands are VASP's, with its own PAW files, since our DFT code can't give spin–orbit coupling with the PAW files that we made to hold 4f in the core. So their gap without the coupling can differ from the ground state's.", "BoltzTraP2 interpolated the bands from 526 k-points that symmetry leaves distinct, and misses further points near the edges by about 1 meV.", "Each mass is that of one parabolic band with as many electrons and the same conductivity or Seebeck coefficient. Those are of the electrons alone, and count the undoped crystal's own among them.", "While one sign of carrier conducts, the coefficient depends on how the relaxation time changes with energy, and not on its length. The second set of values has scattering in proportion to the density of states, which in doped crystals missed measurements by more, nearly always falling short, and sometimes had the wrong sign. Among undoped semimetals it had the measured sign in CoSi, NbP, NbAs, TaAs and ScAs, but on r²SCAN's bands not in Fe₂VAl.", "Doping only moves the Fermi level in the static crystal's bands, which is crude at 10²¹ per cm³. Phonon drag and polarons are left out, and whether the crystal can be so doped or so heated isn't calculated.", "The remaining notes are on the crystal's structure and ground state.", "Tb is calculated as trivalent, with its 4f electrons held in the core, so their moment and levels are left out. Its PAW file is pslibrary's, regenerated with an added f projector that was set by agreement with VASP."], "caution": "Some of these results are doubtful; see the notes after them.", "structure": {"cell": {"a": 5.835}, "sites": [["Tb", "4a", 0, 0, 0], ["As", "4b", 0.5, 0.5, 0.5]], "relaxed_in": "r²SCAN", "starting_structure": "a measured one from the Crystallography Open Database"}, "values": {"net_doping_per_cm3": [1e+18, 1e+19, 1e+20, 1e+21], "seebeck_coefficient_microvolt_per_K": {"300 K": [-7, -7, -9, -12], "600 K": [-14, -14, -16, -25], "900 K": [-18, -19, -22, -36]}, "seebeck_coefficient_with_scattering_by_density_of_states_microvolt_per_K": {"300 K": [-6, -6, -7, -5], "600 K": [-11, -11, -12, -10], "900 K": [-14, -14, -15, -15]}, "conductivity_over_relaxation_time_1e18_per_ohm_m_s": {"300 K": [78, 78, 80, 120], "600 K": [79, 80, 82, 120], "900 K": [82, 83, 85, 120]}, "undoped_seebeck_coefficient_microvolt_per_K": {"300 K": -7, "600 K": -14, "900 K": -18}, "undoped_seebeck_coefficient_with_scattering_by_density_of_states_microvolt_per_K": {"300 K": -6, "600 K": -11, "900 K": -14}, "undoped_conductivity_over_relaxation_time_1e18_per_ohm_m_s": {"300 K": 78, "600 K": 79, "900 K": 82}, "undoped_carriers_of_each_sign_per_cm3": {"300 K": 3.2e+20, "600 K": 3.3e+20, "900 K": 3.6e+20}, "fermi_level_above_the_conduction_band_bottom_eV": {"300 K": [0.34, 0.35, 0.37, 0.63], "600 K": [0.34, 0.35, 0.37, 0.63], "900 K": [0.34, 0.34, 0.37, 0.62]}, "conductivity_mass_in_electron_masses": {"300 K": [0.19, 0.19, 0.2, 0.27], "600 K": [0.2, 0.2, 0.21, 0.27], "900 K": [0.21, 0.21, 0.22, 0.28]}, "seebeck_mass_in_electron_masses": {"300 K": [0.47, 0.47, 0.48, 0.59], "600 K": [0.48, 0.48, 0.49, 0.6], "900 K": [0.5, 0.5, 0.51, 0.61]}, "highest_power_factor_over_relaxation_time_1e10_W_per_m_K2_s": {"300 K": 1.9, "600 K": 7.4, "900 K": 16}, "doping_at_that_power_factor_per_cm3": {"300 K": 1e+21, "600 K": 1e+21, "900 K": 1e+21}, "seebeck_coefficient_at_that_power_factor_microvolt_per_K": {"300 K": -12, "600 K": -25, "900 K": -36}, "overlap_of_these_bands_eV": 0.84}, "ground_state": {"method": "r²SCAN", "program": "our DFT code", "energy_above_hull_meV_per_atom": 0, "magnetic_order_without_4f_moments": "none"}, "notes_on_the_results": {"notes": ["The undoped crystal's own electrons and holes change the coefficient by 10 μV/K or more up to 10²⁰ per cm³ at 300 K, up to 10²¹ at 600 K and up to 10²¹ at 900 K, and the second set's often at heavier doping and lower temperature too. Those values hang on the overlap, and on giving electrons and holes the same relaxation time. r²SCAN can close a real gap. In our DFT code and without spin–orbit coupling, HSE06 gives these bands no gap.", "The bands have an overlap of 0.84 eV, against an overlap of 0.69 eV without spin–orbit coupling. A narrow gap or an overlap can change much with the method, and these results with it. The 4f electrons of Tb are held in the core. That leaves out their moments, which would scatter the carriers, and their levels, which may lie in the gap and trap them.", "Within 0.3 eV of their bottom, the conduction bands have minima at X (3 valleys). Valleys with a barrier of under 15 meV between them count as one.", "If the real crystal has a gap, even HSE06 may leave it too narrow or closed, since the structure was relaxed without one, which can move the bonds that set it.", "The undoped values hang on the overlap, and the coefficient above all on the assumption that electrons and holes have the same relaxation time.", "The highest power factor is sought among the dopings of 10¹⁷ to 10²¹ per cm³ that give the coefficient the carriers' own sign, and leave the Fermi level within 0.5 eV of the overlap. At 300, 600 and 900 K it is still rising at one of those limits. At 300, 600 and 900 K its coefficient is under 100 μV/K in size, so the carriers' own conduction of heat would leave a poor thermoelectric."]}, "run_times": {"this_property": ["VASP, r²SCAN single point, 2 runs (2 atoms): 14 s (5×5×5 k-mesh, light settings) and 48 s (13×13×13 k-mesh) on 4 vCPUs (AMD EPYC).", "VASP, r²SCAN single point with band energies (2 atoms, 1,024 k-points, bands at 353 k-points): 1.8 min on 4 vCPUs (AMD EPYC).", "VASP, r²SCAN+SOC single point with band energies, 4 runs (2 atoms, 1,024 k-points): from 3.8 min (bands at 35 k-points) to 12 min (bands at 239 k-points) on 4 vCPUs (AMD EPYC), summing to 32 min.", "BoltzTraP2, band interpolation and Boltzmann transport (2 atoms, 6 bands, 526 irreducible k-points): 36 s on 4 vCPUs (AMD EPYC).", "BoltzTraP2, band interpolation and search for valleys (2 atoms, 6 bands, 526 irreducible k-points): 37 s on 4 vCPUs (AMD EPYC).", "Together these used 2.4 vCPU-hours."]}}